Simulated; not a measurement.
{"formula": "Ag2PdGaF6", "space_group": "P-1", "property": "magnetic ground state among collinear orders", "method": {"name": "r²SCAN", "program": "dft", "known_error": "On insulators without a U in our tests, it told rightly whether a magnet has a net moment or is an antiferromagnet in 124 of 135, missed measured ordered moments by 0.4 μB on average, and gave an order to 9 of 22 that really have none. Its competing phases and elements may have used any of our builds. Put on one zero, their energies agreed within 0.13 meV per atom in nine of ten, but about one magnetic run in fifty ended in another state."}, "notes": ["The moments are spins alone, and a site's is that within a sphere whose radius is about 0.4 of its atom's shortest bond.", "A label such as F1 counts that element's sites, in the structure's order."], "caution": "Some of these results are doubtful; see the notes after them.", "values": {"magnetic_order": "antiferromagnetic", "kind_of_order_is_decided_in_this_method": true, "net_moment_μB_per_formula_unit": 0.0, "site_moments_μB": {"Pd": [0.8, -0.8], "F1": [0.03, -0.03], "F3": [0.04, -0.04]}, "list_of_orders": [{"order": "the ground state's order (spins opposed in none of the Pd–Pd pairs at 5.14 Å, all at 5.36 Å and all at 5.55 Å)", "energy_meV_per_magnetic_atom": -1.3}, {"order": "spins opposed in none of the Pd–Pd pairs at 5.14 Å, all at 5.36 Å and none at 5.55 Å", "energy_meV_per_magnetic_atom": -1.1}, {"order": "spins opposed in all of the Pd–Pd pairs at 5.14 Å, all at 5.36 Å and all at 5.55 Å", "energy_meV_per_magnetic_atom": -0.8}, {"order": "spins opposed in none of the Pd–Pd pairs at 5.14 Å, none at 5.36 Å and all at 5.55 Å", "energy_meV_per_magnetic_atom": -0.7}, {"order": "parallel spins", "energy_meV_per_magnetic_atom": 0}]}, "structure": {"cell": {"a": 5.138, "b": 5.361, "c": 5.545, "alpha": 64.87, "beta": 74.03, "gamma": 88.67}, "sites": [["Ag", "2i", 0.1949, 0.8107, 0.4803], ["Pd", "1a", 0, 0, 0], ["Ga", "1e", 0.5, 0.5, 0], ["F", "2i", 0.2326, 0.3816, 0.8838], ["F", "2i", 0.2489, 0.4284, 0.3418], ["F", "2i", 0.4019, 0.8714, 0.8316]], "relaxed_in": "r²SCAN", "starting_structure": "a calculated one from the Alexandria database"}, "ground_state": {"method": "r²SCAN", "program": "dft", "energy_above_hull_meV_per_atom": 59}, "notes_on_the_results": {"notes": ["By their coarse meshes of k-points, the list's energies can be several meV off.", "Spins are parallel out to 5.14 Å, and opposed in all of the Pd–Pd pairs at 5.36 Å and in all at 5.55 Å. The spins form alternating (011) layers, 4.5 Å apart.", "This is the lowest state found from nine collinear starts. The list's distances and energies, per Pd, are from rougher runs with fewer k-points, on the structure relaxed from parallel spins. With the full k-points, and relaxed only where that promised a gain, this state lies 1.3 meV per Pd below parallel spins. Relaxing this order promised next to no gain, so its structure is the one to which the parallel start relaxed. The list leaves out further states, from +0.6 up.", "Without a U, the gap in r²SCAN of a compound with moments on an open d shell can be several times too narrow."]}}